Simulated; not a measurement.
{"formula": "CuMgNiF6", "space_group": "P4_2nm", "property": "magnetic ground state among collinear orders", "method": {"name": "r²SCAN+U (U = 2.4 eV on Ni)", "program": "dft", "known_error": "On oxides and halides with a U in our tests, it told rightly whether a magnet has a net moment or is an antiferromagnet in 158 of 184, missed measured ordered moments by 0.3 μB on average, and gave an order to 10 of 11 that really have none. Its competing phases and elements may have used one too. Put on one zero, their energies agreed within 0.13 meV per atom in nine of ten, but about one magnetic run in fifty ended in another state."}, "notes": ["The moments are spins alone, and a site's is that within a sphere whose radius is about 0.4 of its atom's shortest bond.", "A label such as F1 counts that element's sites, in the structure's order."], "caution": "Some of these results are doubtful; see the notes after them.", "structure": {"cell": {"a": 4.591, "c": 9.425}, "sites": [["Cu", "2a", 0, 0, 0], ["Mg", "2a", 0, 0, 0.3321], ["Ni", "2a", 0, 0, 0.6677], ["F", "4c", 0.2028, 0.2028, 0.4978], ["F", "4c", 0.198, 0.198, 0.1717], ["F", "4c", 0.2005, 0.2005, 0.8294]], "relaxed_in": "r²SCAN+U (U = 2.4 eV on Ni)", "starting_structure": "a calculated one from the Alexandria database"}, "values": {"magnetic_order": "antiferromagnetic", "kind_of_order_is_decided_in_this_method": false, "net_moment_μB_per_formula_unit": 0.0, "site_moments_μB": {"Cu": [0.8, -0.8], "Ni": [1.74, -1.74], "F1": [0.03, -0.03], "F3": [0.05, -0.05]}, "list_of_orders": [{"order": "the ground state's order (spins opposed in none of the Cu–Ni pairs at 3.13 Å, all at 3.61 Å and none of the Cu–Cu pairs at 4.59 Å)", "energy_meV_per_magnetic_atom": -9.6}, {"order": "Cu opposed to Ni (spins opposed in all of the Cu–Ni pairs at 3.13 Å, all at 3.61 Å and none of the Cu–Cu pairs at 4.59 Å)", "energy_meV_per_magnetic_atom": -9.0}, {"order": "spins opposed in none of the Cu–Ni pairs at 3.13 Å, half at 3.61 Å and all of the Cu–Cu pairs at 4.59 Å", "energy_meV_per_magnetic_atom": -7.8}, {"order": "parallel spins", "energy_meV_per_magnetic_atom": 0}]}, "ground_state": {"method": "r²SCAN+U", "program": "dft", "energy_above_hull_meV_per_atom": 24}, "notes_on_the_results": {"notes": ["By their coarse meshes of k-points, the list's energies can be several meV off.", "The magnetic order is undecided, since the lowest states are too close to rank with confidence. One of them has a net moment of 1.0 μB per formula unit, and the values are for another. Spins are parallel out to 3.13 Å, and opposed in all of the Cu–Ni pairs at 3.61 Å and in none of the Cu–Cu pairs at 4.59 Å. The spins form alternating (100) layers, 2.3 Å apart.", "This is the lowest state found from 16 collinear starts. The list's distances and energies, per Cu or Ni atom, are from rougher runs with fewer k-points, on the structure relaxed from parallel spins. With the full k-points, and relaxed only where that promised a gain, this state lies 9.6 meV per Cu or Ni atom below parallel spins. Relaxing this order promised next to no gain, so its structure is the one to which the parallel start relaxed. The list leaves out further states, from −6.3 up.", "The crystal has moments on Cu, which has no U, and in our tests on such compounds the gap in r²SCAN+U was typically a third of HSE06's."]}}